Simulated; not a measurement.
{"formula": "KMoH2Br8", "space_group": "P-1", "property": "relaxed structure and formation energy", "method": {"name": "r²SCAN+U+rVV10 (U = 2.7 eV on Mo)", "program": "dft", "known_error": "On oxides and halides with a U in our tests, it missed measured formation enthalpies by 0.03 eV per atom and volumes by 2% on average. Its competing phases and elements may have used any of our builds. Put on one zero, their energies agreed within 0.13 meV per atom in nine of ten, but about one magnetic run in fifty ended in another state."}, "notes": ["A learned potential took the relaxation's first steps, and DFT finished it. No distortion of lower symmetry was looked for, except any that an order of spins or orbitals brings, so the crystal may be unstable against one.", "The hull is built from a list of measured and predicted phases of these elements, in the same method. Most of those were relaxed by a learned potential and then loosely by DFT, which in a few left the potential's cell as it was.", "The energies of the metals with a U, and of O₂, F₂ and Cl₂, each have a shift that is fitted to measured formation enthalpies.", "A label such as Br1 counts that element's sites, in the structure's order.", "Our list of phases has no other structure of this formula, so none was compared.", "r²SCAN+U+rVV10 can choose the wrong magnetic order, or give one to a crystal that really has none."], "caution": "Some of these results are doubtful; see the notes after them.", "structure": {"cell": {"a": 6.549, "b": 6.623, "c": 8.532, "alpha": 71.86, "beta": 80.57, "gamma": 80.98}, "sites": [["K", "1a", 0, 0, 0], ["Mo", "1g", 0, 0.5, 0.5], ["H", "2i", 0.4629, 0.272, 0.2228], ["Br", "2i", 0.0457, 0.5206, 0.7824], ["Br", "2i", 0.1515, 0.8472, 0.3709], ["Br", "2i", 0.3575, 0.2992, 0.4833], ["Br", "2i", 0.5079, 0.209, 0.0707]], "relaxed_in": "r²SCAN+U+rVV10 (U = 2.7 eV on Mo)", "before_relaxation": {"source": "a calculated one from the Alexandria database", "space_group": "P-1", "cell": {"a": 6.803, "b": 7.402, "c": 9.096, "alpha": 67.27, "beta": 75.24, "gamma": 73.4}, "sites": [["K", "1a", 0, 0, 0], ["Mo", "1g", 0, 0.5, 0.5], ["H", "2i", 0.4386, 0.2533, 0.2236], ["Br", "2i", 0.055, 0.4785, 0.7703], ["Br", "2i", 0.1124, 0.8293, 0.376], ["Br", "2i", 0.3736, 0.3199, 0.4498], ["Br", "2i", 0.483, 0.205, 0.0731]]}}, "values": {"formation_energy_eV_per_atom": -0.635, "energy_above_hull_meV_per_atom": 97, "band_gap_eV": 0.28, "gap_is_direct": true, "least_direct_gap_eV": 0.28, "density_g_per_cm3": 3.74, "volume_Å3_per_atom": 28.73, "magnetic_order": "ferromagnetic", "kind_of_order_is_decided_in_this_method": false, "net_moment_μB_per_formula_unit": 1.0, "dimensions_of_bonding": 3, "is_polar": false, "nearest_neighbours_Å": {"H–Br": 1.46, "Mo–Br": 2.5, "K–Br": 3.28}, "neighbours": {"K": "10 Br (6 at 3.28 to 3.40 and 4 at 4.00 to 4.10 Å) [2 more Br at 4.63 Å]", "Mo": "6 Br (2 at 2.50, 2 at 2.51 and 2 at 2.52 Å) [MoBr₆ octahedron]", "H": "1 Br at 1.46 Å, facing 1 Br at 2.27 Å (Br–H···Br 167°)", "Br1": "1 Mo at 2.52 Å and 2 K at 3.40 and 4.10 Å", "Br2": "1 Mo at 2.50 Å and 1 K at 3.28 Å", "Br3": "1 H at 2.27 Å (bonded to another atom) and 1 Mo at 2.51 Å", "Br4": "1 H at 1.46 Å and 2 K at 3.34 and 4.00 Å (K–Br–K 126°)"}, "lowest_mixture_of_other_formulas": [{"formula": "HBr", "space_group": "Cmc2_1", "share_of_atoms": 0.333, "formation_energy_eV_per_atom": -0.264, "structure_is_from": "the Materials Project"}, {"formula": "KBr3", "space_group": "Pnma", "share_of_atoms": 0.333, "formation_energy_eV_per_atom": -1.036, "structure_is_by_analogy": true}, {"formula": "MoBr3", "space_group": "R-3", "share_of_atoms": 0.333, "formation_energy_eV_per_atom": -0.895, "structure_is_by_analogy": true}], "energy_above_that_mixture_meV_per_atom": 97}, "notes_on_the_results": {"notes": ["The crystal's strongest bonds, judged by their lengths, formed chains before its relaxation, and now form a three-dimensional network. A bond that joins them, K–Br, has shortened from 4.28 to 4.00 Å.", "The formation energy is relative to bcc K, Mo's fitted energy, H₂ molecules and solid Br₂.", "The magnetic order is undecided, since the lowest states are too close to rank with confidence.", "Occupations of the d shells' natural orbitals, out of 1 for each spin, with U = 2.7 eV on Mo: Mo, majority 0.98, 0.58, 0.53, 0.49, 0.41 and minority 0.46 × 2, 0.24 × 2, 0.18.", "The electrons with a U may settle in several states, and this is the lowest that a search found in this cell.", "The band gap is direct, at Γ. Both edges of the gap belong to the majority spin.", "The gap in r²SCAN+U+rVV10 may be too narrow, but a U on Mo or W can also open a gap in a crystal that is really a metal."]}, "run_times": {"relaxation_and_ground_state": ["The learned potential PET-MAD, first guess at the structure, which DFT may not use (12 atoms): 9 s on 4 vCPUs (AMD EPYC).", "r²SCAN+U+rVV10 single point, 23 runs (spin-polarised): from 10 s (24 atoms, 24 k-points, light settings) to 31 s (48 atoms, 12 k-points, light settings) on 16 vCPUs (Intel Xeon), summing to 6.9 min.", "r²SCAN+U+rVV10 single point, 7 runs (12 atoms, light settings): from 9 s (18 k-points, spin-polarised) to 15 s (45 k-points) on 4 vCPUs (Intel Xeon), summing to 75 s.", "r²SCAN+U+rVV10 search for the lowest filling of the orbitals, 2 runs (12 atoms, spin-polarised, light settings): 23 s (12 k-points) and 2.6 min (8 k-points) on 4 vCPUs (Intel Xeon).", "r²SCAN+U+rVV10 relaxation, 4 runs (spin-polarised): from 36 s (12 atoms, 60 k-points, 6 steps) to 1.7 min (24 atoms, 60 k-points, 2 steps) on 16 vCPUs (Intel Xeon), summing to 4.4 min.", "r²SCAN+U+rVV10 single point with band energies, 2 runs (12 atoms, 120 k-points, spin-polarised): 16 s (bands at 23 k-points) and 20 s (bands at 203 k-points) on 16 vCPUs (Intel Xeon).", "Together these used 3.5 vCPU-hours."]}}